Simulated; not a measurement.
{"material": "FeGe on AlGaN₂(000-1)", "family": "contacts to nitride semiconductors", "design": {"semiconductor": "AlGaN2", "face": "(000-1)", "contact": "FeGe"}, "method": "Our DFT code. The contact is strained by up to 7% to fit the semiconductor's face, in up to eight orientations. For each, the learned potential PET-MAD searches where the two crystals end and how their outer atoms lie. Cells are ranked by its interface energy plus its energy for straining 1 nm of the contact. The lowest four, of those within 0.4 J/m² of the lowest, are relaxed in r²SCAN with PAW at 480 eV. Each alternates semiconductor and contact, with no vacuum and two interfaces, which are searched separately. Unless the face is polar, its barrier is the mean of the two. The electrostatic potential in the semiconductor's middle places the bulk's HSE06 band edges against r²SCAN's Fermi level, and the result is the mean over the cells. A cell's k-mesh is shifted to leave out the zone's centre and its other high-symmetry points, so that r²SCAN's narrow gap holds the Fermi level back less. VASP supplied the edges' small steps from the k-mesh to the true extrema, and the valence edge's rise by spin–orbit coupling.", "check_against_measurements": {"summary": "This method failed its comparison with measurements on such contacts. Against published electron barriers of 13 contacts on GaN and AlN, it was 1.16 eV off (root mean square), though studies of n-type and p-type layers differ by more than that among themselves. Within one study, the difference between two contacts was 1.00 eV off, which is worse than the 0.42 eV of predicting none. AlGaN₂, BN, most compounds and interface energies are unchecked. That comparison came before the search was made to favour stoichiometric faces, and a rerun of most of its cases was still worse than predicting none. The calculated gaps of GaN and AlN are 3.15 and 5.61 eV, against a measured 3.43 (Liu et al., MRS Proceedings) and 6.02 (Physical Review B 82, 075208, 2010). So these values are this method's, and aren't known to be a real contact's.", "properties": {}}, "no_result": "2 of its 2 cells gave no result, as their electrons didn't reach self-consistency, their distances or energies were impossible, or their runs were lost.", "run_times": ["structure search with the learned potential PET-MAD, 2 runs (99 to 104 atoms): 483 to 734 s each on 16 vCPUs (AMD EPYC)."]}